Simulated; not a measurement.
{"series": "A free film of a compound in the phase rock salt (Fm-3m) with (100) faces, 6 layers of cations thick, at its crystal's own lattice, bare", "what_changes": "the compound", "about": "These values are gathered from the members' own records, and the series may have further members that aren't given here. A pair of members is compared in the methods that have both. The methods disagree on it if two put it in opposite orders, each by more than any stated margin, and it's otherwise too close to tell if one is within that margin. Signs are counted likewise. A percentage is null where the mean size is within the margin. Agreement between methods doesn't show that they're right.", "quantities": [{"quantity": "the mean surface energy of its two faces, in J/m²", "methods_and_checks": ["Single points, in VASP unless another code is named, on r²SCAN+rVV10 structures that the learned potential PET-MAD searched, at 0 K with static nuclei. One-shot HSE06 is HSE06's energy and levels on r²SCAN+rVV10's orbitals, without self-consistency. r²SCAN+rVV10's bare surface energies, as means over Wulff shapes, against 17 measured on oxides, nearly all by calorimetry on powders: 28% off on average (our mark is 25%), and 7 are too large in size; the changes between them are 79% off (mark 50%), and 37 of 49 go the right way. This missed our marks. The measurements disagree too: monoclinic ZrO2 has 3.45 J/m² by its heat of solution (Radha et al., 2009), and 1.93 by that of adsorbing water (Drazin and Castro, 2015). r²SCAN+rVV10's shifts of the outer atoms, against 18 from diffraction on TiO2, Al2O3, MgO and ZnO: 64% off on average (our mark is 40%), and 12 are too large in size; 16 of 18 have the right sign. This missed our marks. A search with twice the effort, from another seed, found a lower form, by over 0.02 J/m², in 0 of 40 bare films that keep their phase. The largest gain was 0.00 J/m², or 0% of their mean surface energy. The records give the forms so found, but a film with no such start may have missed as much."], "members": [{"member": "AlN", "r²SCAN+rVV10": 1.812, "r²SCAN": 1.541, "PBEsol": 1.513, "LDA": 1.709, "one-shot HSE06": 1.489, "HSE06": 1.489}, {"member": "GaN", "r²SCAN+rVV10": 1.401, "r²SCAN": 1.093, "PBEsol": 1.047, "LDA": 1.252, "one-shot HSE06": 1.025, "HSE06": 1.023}, {"member": "ZnO", "r²SCAN+rVV10": 1.084, "r²SCAN": 0.825, "PBEsol": 0.738, "LDA": 0.969, "one-shot HSE06": 0.658, "HSE06": 0.651}, {"member": "MgO", "r²SCAN+rVV10": 1.283, "r²SCAN": 1.097, "PBEsol": 0.999, "LDA": 1.196, "one-shot HSE06": 0.98, "HSE06": 0.977}], "agreement": {"margin": 0.02, "all methods": {"on_each_member's_sign": {"agree": 4, "disagree": 0}, "on_each_pair's_order": {"agree": 5, "disagree": 0, "too_close_to_tell": 1}}, "r²SCAN against r²SCAN+rVV10": {"on_each_member's_sign": {"agree": 4, "disagree": 0}, "on_each_pair's_order": {"agree": 5, "disagree": 0, "too_close_to_tell": 1}, "mean_difference": -0.256, "mean_absolute_difference_as_percent_of_the_mean_size": 18.4, "mean_absolute_difference_in_changes_between_members_as_percent_of_their_mean_size": 16.4}, "PBEsol against r²SCAN+rVV10": {"on_each_member's_sign": {"agree": 4, "disagree": 0}, "on_each_pair's_order": {"agree": 6, "disagree": 0}, "mean_difference": -0.321, "mean_absolute_difference_as_percent_of_the_mean_size": 23.0, "mean_absolute_difference_in_changes_between_members_as_percent_of_their_mean_size": 11.2}, "LDA against r²SCAN+rVV10": {"on_each_member's_sign": {"agree": 4, "disagree": 0}, "on_each_pair's_order": {"agree": 6, "disagree": 0}, "mean_difference": -0.114, "mean_absolute_difference_as_percent_of_the_mean_size": 8.1, "mean_absolute_difference_in_changes_between_members_as_percent_of_their_mean_size": 8.6}, "one-shot HSE06 against r²SCAN+rVV10": {"on_each_member's_sign": {"agree": 4, "disagree": 0}, "on_each_pair's_order": {"agree": 6, "disagree": 0}, "mean_difference": -0.357, "mean_absolute_difference_as_percent_of_the_mean_size": 25.6, "mean_absolute_difference_in_changes_between_members_as_percent_of_their_mean_size": 18.3}, "HSE06 against r²SCAN+rVV10": {"on_each_member's_sign": {"agree": 4, "disagree": 0}, "on_each_pair's_order": {"agree": 6, "disagree": 0}, "mean_difference": -0.36, "mean_absolute_difference_as_percent_of_the_mean_size": 25.8, "mean_absolute_difference_in_changes_between_members_as_percent_of_their_mean_size": 18.9}}}, {"quantity": "the film's energy over the compound's usual crystal, in meV per cation", "methods_and_checks": ["Single points, in VASP unless another code is named, on r²SCAN+rVV10 structures that the learned potential PET-MAD searched, at 0 K with static nuclei. One-shot HSE06 is HSE06's energy and levels on r²SCAN+rVV10's orbitals, without self-consistency. r²SCAN+rVV10's bare surface energies, as means over Wulff shapes, against 17 measured on oxides, nearly all by calorimetry on powders: 28% off on average (our mark is 25%), and 7 are too large in size; the changes between them are 79% off (mark 50%), and 37 of 49 go the right way. This missed our marks. The measurements disagree too: monoclinic ZrO2 has 3.45 J/m² by its heat of solution (Radha et al., 2009), and 1.93 by that of adsorbing water (Drazin and Castro, 2015). r²SCAN+rVV10's shifts of the outer atoms, against 18 from diffraction on TiO2, Al2O3, MgO and ZnO: 64% off on average (our mark is 40%), and 12 are too large in size; 16 of 18 have the right sign. This missed our marks. A search with twice the effort, from another seed, found a lower form, by over 0.02 J/m², in 0 of 40 bare films that keep their phase. The largest gain was 0.00 J/m², or 0% of their mean surface energy. The records give the forms so found, but a film with no such start may have missed as much."], "members": [{"member": "AlN", "r²SCAN+rVV10": 595.3, "r²SCAN": 591.3, "PBEsol": 462.8, "LDA": 476.8, "one-shot HSE06": 565.9, "HSE06": 564.8}, {"member": "GaN", "r²SCAN+rVV10": 1127.0, "r²SCAN": 1131.6, "PBEsol": 1066.9, "LDA": 1104.1, "one-shot HSE06": 1161.3, "HSE06": 1157.1}, {"member": "ZnO", "r²SCAN+rVV10": 352.5, "r²SCAN": 359.1, "PBEsol": 365.7, "LDA": 399.6, "one-shot HSE06": 380.8, "HSE06": 388.4}, {"member": "MgO", "r²SCAN+rVV10": 233.9, "r²SCAN": 200.0, "PBEsol": 182.2, "LDA": 218.0, "one-shot HSE06": 178.7, "HSE06": 178.1}], "agreement": {"margin": 3.0, "all methods": {"on_each_member's_sign": {"agree": 4, "disagree": 0}, "on_each_pair's_order": {"agree": 6, "disagree": 0}}, "r²SCAN against r²SCAN+rVV10": {"on_each_member's_sign": {"agree": 4, "disagree": 0}, "on_each_pair's_order": {"agree": 6, "disagree": 0}, "mean_difference": -6.68, "mean_absolute_difference_as_percent_of_the_mean_size": 2.1, "mean_absolute_difference_in_changes_between_members_as_percent_of_their_mean_size": 4.5}, "PBEsol against r²SCAN+rVV10": {"on_each_member's_sign": {"agree": 4, "disagree": 0}, "on_each_pair's_order": {"agree": 6, "disagree": 0}, "mean_difference": -57.8, "mean_absolute_difference_as_percent_of_the_mean_size": 11.2, "mean_absolute_difference_in_changes_between_members_as_percent_of_their_mean_size": 15.2}, "LDA against r²SCAN+rVV10": {"on_each_member's_sign": {"agree": 4, "disagree": 0}, "on_each_pair's_order": {"agree": 6, "disagree": 0}, "mean_difference": -27.6, "mean_absolute_difference_as_percent_of_the_mean_size": 8.9, "mean_absolute_difference_in_changes_between_members_as_percent_of_their_mean_size": 17.2}, "one-shot HSE06 against r²SCAN+rVV10": {"on_each_member's_sign": {"agree": 4, "disagree": 0}, "on_each_pair's_order": {"agree": 6, "disagree": 0}, "mean_difference": -5.5, "mean_absolute_difference_as_percent_of_the_mean_size": 6.4, "mean_absolute_difference_in_changes_between_members_as_percent_of_their_mean_size": 11.2}, "HSE06 against r²SCAN+rVV10": {"on_each_member's_sign": {"agree": 4, "disagree": 0}, "on_each_pair's_order": {"agree": 6, "disagree": 0}, "mean_difference": -5.08, "mean_absolute_difference_as_percent_of_the_mean_size": 6.6, "mean_absolute_difference_in_changes_between_members_as_percent_of_their_mean_size": 11.5}}}, {"quantity": "the film's gap, in eV", "methods_and_checks": ["Single points, in VASP unless another code is named, on r²SCAN+rVV10 structures that the learned potential PET-MAD searched, at 0 K with static nuclei. One-shot HSE06 is HSE06's energy and levels on r²SCAN+rVV10's orbitals, without self-consistency. The crystals' ionisation energies in HSE06, one-shot or self-consistent, against 9 from photoemission on oxides and GaN: 7% off on average (our mark is 10%), and 3 are too large in size; the changes between them are 71% off (mark 50%), and 24 of 27 go the right way. This missed our marks. A search with twice the effort, from another seed, found a lower form, by over 0.02 J/m², in 0 of 40 bare films that keep their phase. The largest gain was 0.00 J/m², or 0% of their mean surface energy. The records give the forms so found, but a film with no such start may have missed as much. One-shot gaps are wider than self-consistent ones by 10% in TiO2, 32% in CeO2, and within 5% of them in our other compounds that had both."], "members": [{"member": "AlN", "r²SCAN+rVV10": 3.8, "one-shot HSE06": 4.43, "HSE06": 4.36}, {"member": "GaN", "r²SCAN+rVV10": 0.62, "one-shot HSE06": 1.32, "HSE06": 1.34}, {"member": "ZnO", "r²SCAN+rVV10": 1.37, "one-shot HSE06": 2.54, "HSE06": 2.48}, {"member": "MgO", "r²SCAN+rVV10": 4.25, "one-shot HSE06": 5.08, "HSE06": 5.01}], "agreement": {"margin": 0.05, "all methods": {"on_each_member's_sign": {"agree": 4, "disagree": 0}, "on_each_pair's_order": {"agree": 6, "disagree": 0}}, "one-shot HSE06 against r²SCAN+rVV10": {"on_each_member's_sign": {"agree": 4, "disagree": 0}, "on_each_pair's_order": {"agree": 6, "disagree": 0}, "mean_difference": 0.833, "mean_absolute_difference_as_percent_of_the_mean_size": 33.2, "mean_absolute_difference_in_changes_between_members_as_percent_of_their_mean_size": 13.1}, "HSE06 against r²SCAN+rVV10": {"on_each_member's_sign": {"agree": 4, "disagree": 0}, "on_each_pair's_order": {"agree": 6, "disagree": 0}, "mean_difference": 0.788, "mean_absolute_difference_as_percent_of_the_mean_size": 31.4, "mean_absolute_difference_in_changes_between_members_as_percent_of_their_mean_size": 12.7}}}, {"quantity": "the crystal's ionisation energy through the film's faces, as their mean, in eV", "methods_and_checks": ["Single points, in VASP unless another code is named, on r²SCAN+rVV10 structures that the learned potential PET-MAD searched, at 0 K with static nuclei. One-shot HSE06 is HSE06's energy and levels on r²SCAN+rVV10's orbitals, without self-consistency. The crystals' ionisation energies in HSE06, one-shot or self-consistent, against 9 from photoemission on oxides and GaN: 7% off on average (our mark is 10%), and 3 are too large in size; the changes between them are 71% off (mark 50%), and 24 of 27 go the right way. This missed our marks. A search with twice the effort, from another seed, found a lower form, by over 0.02 J/m², in 0 of 40 bare films that keep their phase. The largest gain was 0.00 J/m², or 0% of their mean surface energy. The records give the forms so found, but a film with no such start may have missed as much. One-shot gaps are wider than self-consistent ones by 10% in TiO2, 32% in CeO2, and within 5% of them in our other compounds that had both."], "members": [{"member": "AlN", "r²SCAN+rVV10": 4.84, "one-shot HSE06": 5.39, "HSE06": 5.24}, {"member": "GaN", "r²SCAN+rVV10": 4.88, "one-shot HSE06": 5.35, "HSE06": 5.17}, {"member": "ZnO", "r²SCAN+rVV10": 5.3, "one-shot HSE06": 6.31, "HSE06": 5.96}, {"member": "MgO", "r²SCAN+rVV10": 5.46, "one-shot HSE06": 6.24, "HSE06": 6.07}], "agreement": {"margin": 0.05, "all methods": {"on_each_member's_sign": {"agree": 4, "disagree": 0}, "on_each_pair's_order": {"agree": 4, "disagree": 1, "too_close_to_tell": 1}}, "one-shot HSE06 against r²SCAN+rVV10": {"on_each_member's_sign": {"agree": 4, "disagree": 0}, "on_each_pair's_order": {"agree": 4, "disagree": 1, "too_close_to_tell": 1}, "mean_difference": 0.702, "mean_absolute_difference_as_percent_of_the_mean_size": 13.7, "mean_absolute_difference_in_changes_between_members_as_percent_of_their_mean_size": 81.1}, "HSE06 against r²SCAN+rVV10": {"on_each_member's_sign": {"agree": 4, "disagree": 0}, "on_each_pair's_order": {"agree": 5, "disagree": 0, "too_close_to_tell": 1}, "mean_difference": 0.49, "mean_absolute_difference_as_percent_of_the_mean_size": 9.6, "mean_absolute_difference_in_changes_between_members_as_percent_of_their_mean_size": 57.9}}}, {"quantity": "the mean surface stress, in N/m", "methods_and_checks": ["Single points, in VASP unless another code is named, on r²SCAN+rVV10 structures that the learned potential PET-MAD searched, at 0 K with static nuclei. One-shot HSE06 is HSE06's energy and levels on r²SCAN+rVV10's orbitals, without self-consistency. It hasn't been checked against measurements. A search with twice the effort, from another seed, found a lower form, by over 0.02 J/m², in 0 of 40 bare films that keep their phase. The largest gain was 0.00 J/m², or 0% of their mean surface energy. The records give the forms so found, but a film with no such start may have missed as much."], "members": [{"member": "AlN", "r²SCAN+rVV10": 6.13}, {"member": "GaN", "r²SCAN+rVV10": 4.15}, {"member": "ZnO", "r²SCAN+rVV10": 4.19}, {"member": "MgO", "r²SCAN+rVV10": 3.5}]}]}